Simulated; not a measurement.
{"material": "amorphous Si₅₃B₄₇ oxide", "nominal_atomic_percent": {"B": 17.0, "O": 63.83, "Si": 19.17}, "how_its_cells_were_made": "The learned potential PET-MAD-S 1.6 cooled 6 melts of about 100 atoms (starting temperature 4400 to 4500 K) at 120 K/ps, with its pressure corrected to DFT's, to 45% of their starting temperature, and then to 300 K in a few ps. VASP, in r²SCAN+rVV10 without spin, then relaxed each glass's atoms and volume at 0 K. Springs kept the hot anions from pairing. So fast a quench leaves more disorder than a real glass has, and the composition may really crystallise or unmix.", "caution": "Some of these results are doubtful; see the notes after them.", "cells": 6, "density": {"method": "The volume that VASP's r²SCAN+rVV10 gave after the learned potential's quench.", "known_error": "It was 4% from the measured density (root mean square) in 45 oxide glasses and dense films.", "caution": "Some of these results are doubtful; see the notes after them.", "g_per_cm3": 2.02, "notes_on_the_results": {"caution": ["In cell 6, 10% of the volume lies over 2.2 Å from any atom, where another cell of this glass has 4%. Such holes can put the density, the conductivity and the dielectric constants far under a dense film's."]}}, "thermal_conductivity": {"method": "Calculated by the harmonic theory of Allen and Feldman, in r²SCAN+rVV10 without spin, by our plane-wave PAW DFT code. That relaxed each cell's atoms again at its volume, to 0.003 eV/Å, and found its force constants by perturbation theory, at 500 eV and Γ. They were interpolated to 4×4×4 wavevectors, with the long-ranged forces of the Born charges. A mode's diffusivity sums its couplings to the others by the heat flux, and we gave that sum's delta function a Gaussian's standard deviation of 1.7 to 1.8 meV, which is four spacings of the lower half of the modes. The modes have Bose–Einstein statistics, and the structure is frozen at every temperature. Anharmonicity, the long free paths of sound waves, any electrons' heat and a film's interfaces are left out.", "known_error": "It usually reads low, and it failed its check on films. For about 55 bulk oxide glasses at room temperature, it gave a median 0.8 of the measured value, and 0.65 to 1.1 for eight in ten. About a quarter of those were measured as diffusivities, which we multiplied by our own heat capacities. For 19 oxide and nitride films the median was 0.8 too, but that range was 0.5 to 1.6, and it predicted the changes between one laboratory's films no better than assuming none. In–Zn and In–Ga–Zn oxides read 0.45 to 0.75, and no oxide of Hf or Zr could be checked. Other temperatures are nearly unchecked, and the cold values can be much lower still, as Si₃N₄'s was at 100 K.", "numerical_tests": "In tests on three to fourteen oxide cells each, other k-points, a higher cutoff or HSE06 moved the value at 300 K by under 2%. Twice the atoms moved Al₂O₃'s by 2%, and SiO₂'s by −1 ± 8%. VASP's force constants, with our own sum, agreed within 3% in two cells.", "cautions": ["Some of these results are doubtful; see the notes after them."], "at_300_k_w_per_m_k": 0.69, "its_standard_error_over_the_cells": 0.03, "by_cell_at_300_k_w_per_m_k": {"1": 0.693, "2": 0.684, "3": 0.742, "4": 0.636, "5": 0.799, "6": 0.587}, "thermal_diffusivity_at_300_k_mm2_per_s": 0.434, "by_temperature_w_per_m_k": {"100 K": 0.346, "150 K": 0.471, "200 K": 0.564, "250 K": 0.634, "300 K": 0.69, "400 K": 0.773, "500 K": 0.829, "600 K": 0.869}, "notes_on_the_results": {"cautions": ["In cell 1, some interpolated modes away from Γ are imaginary, and are left out."]}}, "minimum_thermal_conductivity": {"method": "Cahill and Pohl's formula, for comparison, with the speeds of sound from Voigt's averages of VASP's r²SCAN+rVV10 elastic constants. For those a learned potential proposed how the ions follow a strain.", "known_error": "For about 75 oxides and nitrides, the value at 300 K was a median 1.0 times the measured one, and 0.7 to 1.6 for eight in ten. Such cells' Young's moduli average about a fifth under the measured ones, so the speeds are probably a tenth low.", "longitudinal_and_transverse_speeds_km_per_s": [4.57, 2.7], "at_300_k_w_per_m_k": 0.86, "at_high_temperature_w_per_m_k": 0.94}, "thermodynamics": {"method": "Our harmonic sums over the same r²SCAN+rVV10 modes of our DFT code, at constant volume.", "known_error": "They weren't checked against measurements. They leave out anharmonicity, expansion, the glass transition and the configurational entropy.", "heat_capacity_j_per_g_k": {"100 K": 0.297, "150 K": 0.445, "200 K": 0.575, "250 K": 0.689, "300 K": 0.788, "400 K": 0.947, "500 K": 1.06, "600 K": 1.15}, "vibrational_entropy_at_300_k_j_per_k_and_mole_of_atoms": 13.9, "zero_point_energy_mev_per_atom": 116.0}, "vibrations": {"method": "Our sums over the same harmonic r²SCAN+rVV10 modes and Allen–Feldman diffusivities of our DFT code, with the cells pooled. A participation ratio is 1 where all atoms share a mode's energy equally.", "known_error": "They weren't checked against measurements. In four cells of various glasses, VASP's wavenumbers agreed within about 5 cm⁻¹ (root mean square). So small a cell describes the lowest band poorly, and overstates a localised mode's participation ratio.", "columns": ["per cent of the modes", "their mean diffusivity in mm²/s", "per cent of the conductivity at 300 K", "their mean participation ratio at Γ", "per cent of the infrared intensity at Γ, by the Born charges of every cell"], "by_wavenumber_per_cm": {"0 to 100": [7.9, 0.695, 22.9, 0.44, 0.0], "100 to 200": [10.5, 0.55, 23.3, 0.42, 0.1], "200 to 300": [9.3, 0.506, 17.5, 0.42, 0.4], "300 to 400": [10.1, 0.414, 13.9, 0.43, 1.9], "400 to 500": [9.5, 0.323, 8.9, 0.41, 5.2], "500 to 600": [6.1, 0.252, 3.7, 0.36, 2.8], "600 to 700": [7.9, 0.239, 3.7, 0.24, 3.3], "700 to 800": [5.8, 0.298, 2.8, 0.3, 2.5], "800 to 900": [4.8, 0.167, 1.0, 0.22, 3.7], "900 to 1000": [5.2, 0.12, 0.6, 0.19, 7.7], "1000 to 1100": [5.3, 0.137, 0.5, 0.14, 17.1], "1100 to 1200": [5.6, 0.174, 0.5, 0.16, 13.4], "1200 to 1300": [2.0, 0.113, 0.1, 0.09, 9.9], "1300 to 1400": [5.3, 0.277, 0.4, 0.15, 21.6], "1400 to 1500": [3.9, 0.35, 0.3, 0.15, 9.0], "1500 to 1600": [0.6, 0.233, 0.0, 0.11, 1.3], "1600 to 1700": [0.1, 0.001, 0.0, 0.03, 0.0], "2000 to 2100": [0.1, 0.009, 0.0, 0.02, 0.1]}}, "dielectric_response": {"method": "Perturbation theory in r²SCAN+rVV10 by our DFT code, on a shifted 2×2×2 mesh, with the ions' part from the harmonic modes at Γ. One soft mode can dominate that part in a cell, so these are medians over every cell.", "known_error": "These weren't themselves checked against measurements. In 356 oxide cells both constants were a median 2% above those of a method in VASP, whose static constant erred by about 25% against measured oxides. That one was 1.6 to 1.8 times too high for five of nine films with much La or Zr, and only 0.4 to 0.6 of the four highest measured constants, those of Nb₂O₅, SrTa₂O₆, LaLuO₃ and a bismuth borate.", "electronic_dielectric_constant": 2.1, "static_dielectric_constant": 3.46, "mean_born_charges_e": {"B": 2.2, "O": -1.55, "Si": 3.21}}, "notes_on_the_results": {"caution": ["In these cells, as last relaxed in r²SCAN+rVV10 by our DFT code, boron has only two neighbours within 2 Å at 1 of 102 sites. The learned potential's fast quench often leaves such atoms, which a real glass needn't have. In r²SCAN+rVV10, cells with them typically have a harmonic mode at 1,800 to 2,100 cm⁻¹, which cells without them lack."]}, "run_times": ["r²SCAN+rVV10 relaxation, perturbation theory with a field and Allen–Feldman sums in our DFT code, 6 runs (97 to 102 atoms): 384 to 715 s each on 16 vCPUs (AMD EPYC)."]}